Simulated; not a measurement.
{"formula": "AgZnF3", "space_group": "R-3c", "property": "electric field gradients and quadrupole couplings", "method": {"name": "r²SCAN", "program": "dft", "known_error": "In our tests on 74 crystals, 83 quadrupole couplings of various elements lay typically 10% from the measured ones, and within 25% four times in five, though small ones can be far off."}, "notes": ["The gradients are for atoms at rest. Vzz is the tensor's principal value of largest size. A coupling is the size of eQVzz/h, for the isotope's tabulated quadrupole moment Q (Stone, IAEA, INDC(NDS)-0833, 2021).", "The remaining notes are on the crystal's structure and ground state.", "r²SCAN puts Cu's and Ag's filled d levels too high, so such a compound's gap is typically 1 to 2 eV too narrow, and can close."], "caution": "The crystal's structure or ground state is in some doubt; see the notes after the results.", "values": {"sites": {"Ag": {"Vzz_1e21_V_per_m2": 4.91, "asymmetry": 0.0}, "Zn": {"Vzz_1e21_V_per_m2": 0.69, "asymmetry": 0.0, "Vzz_axis": "along c", "isotope": "67Zn", "quadrupole_coupling_size_MHz": 2.03, "highest_NQR_line_MHz": 0.608}, "F": {"Vzz_1e21_V_per_m2": 6.81, "asymmetry": 0.41}}}, "structure": {"cell": {"a": 5.628, "c": 13.583}, "sites": [["Ag", "6a", 0, 0, 0.25], ["Zn", "6b", 0, 0, 0], ["F", "18e", 0.4259, 0, 0.25]], "relaxed_in": "r²SCAN", "starting_structure": "a calculated one from the Alexandria database"}, "ground_state": {"method": "r²SCAN", "program": "dft", "energy_above_hull_meV_per_atom": 0, "magnetic_order": "none"}, "notes_on_the_results": {"notes": ["The remaining notes are on the crystal's structure and ground state.", "Learned potentials relaxed some other structures of this formula and put them higher, and DFT didn't calculate them, so one may still be lower."]}, "run_times": {"this_property": ["r²SCAN single point with electric field gradients (10 atoms, 7×7×7 k-mesh): 9 s on 4 vCPUs (AMD EPYC)."]}}